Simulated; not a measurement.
{"formula": "Ti2NbTe6", "space_group": "C2/m", "property": "band gap", "method": {"name": "HSE06, without phonons or spin–orbit coupling", "program": "dft", "known_error": "In our tests HSE06 left no gap in two magnets that are measured to have one of about 1 eV or more."}, "notes": ["The calculation keeps the crystal's symmetry, so it could miss a gap that needs orbitals or charges to order, or atoms to pair.", "Spin–orbit coupling, which is left out, can open a gap in a partly filled 4d or 5d shell.", "An atomic sphere holds only a third to three quarters of a 4d or 5d ion's spin."], "caution": "The crystal's structure or ground state is in some doubt; see the notes after the results.", "values": {"band_gap_eV": 0.0, "sizes_of_the_largest_moments_within_atomic_spheres_μB": {"Nb": 0.51, "Ti": 0.14}}, "structure": {"cell": {"a": 17.573, "b": 3.734, "c": 8.2, "beta": 110.37}, "sites": [["Ti", "4i", 0.3346, 0, 0.6698], ["Nb", "2a", 0, 0, 0], ["Te", "4i", 0.1687, 0, 0.0847], ["Te", "4i", 0.1669, 0, 0.5803], ["Te", "4i", 0.5005, 0, 0.7452]], "relaxed_in": "r²SCAN+rVV10", "starting_structure": "a calculated one from the Alexandria database"}, "ground_state": {"method": "r²SCAN+rVV10", "program": "dft", "energy_above_hull_meV_per_atom": 27, "band_gap_eV": 0.0, "band_gap_with_spin_orbit_eV": 0.0, "magnetic_order": "antiferromagnetic", "kind_of_order_is_decided_in_this_method": false}, "notes_on_the_results": {"notes": ["The remaining notes are on the crystal's structure and ground state.", "The magnetic order is undecided, since the lowest states are too close to rank with confidence. Only some starts reach its moments, and DFT often gives such a metal moments that the real one lacks, so this one's may not be real."]}, "run_times": {"this_property": ["HSE06 single point with band energies, 2 runs (18 atoms, 32 k-points, bands at 12 k-points, spin-polarised): 95 s to 1.8 min each on 32 vCPUs (AMD EPYC).", "PBEsol+U single point, 7 runs (18 atoms, 8 k-points, spin-polarised): 15 to 24 s each on 4 vCPUs (AMD EPYC), summing to 2.2 min.", "PBEsol+U search for the lowest filling of the orbitals (18 atoms, 8 k-points, spin-polarised, light settings): 10 min on 4 vCPUs (AMD EPYC).", "Together these used 2.6 vCPU-hours."]}}